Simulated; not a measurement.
{"formula": "ZrNb3Rh6", "space_group": "P2_1/m", "property": "relaxed structure and formation energy", "method": {"name": "r²SCAN", "program": "dft", "known_error": "On alloys and other crystals with few anions or none in our tests, it missed measured formation enthalpies by 0.05 eV per atom and volumes by 1.5% on average. Its competing phases and elements may have used any of our builds. Put on one zero, their energies agreed within 0.13 meV per atom in nine of ten, but about one magnetic run in fifty ended in another state."}, "notes": ["A learned potential took the relaxation's first steps, and DFT finished it. No distortion of lower symmetry was looked for, except any that an order of spins or orbitals brings, so the crystal may be unstable against one.", "The hull is built from a list of measured and predicted phases of these elements, in the same method. Most of those were relaxed by a learned potential and then loosely by DFT, which in a few left the potential's cell as it was.", "In our tests the cohesive energies of 22 transition metals missed by 0.4 eV per atom on average, and a compound carries its elements' errors in proportion.", "The states at the Fermi level are averaged over about 0.1 eV.", "A label such as Nb1 counts that element's sites, in the structure's order.", "The formation energy is relative to ω-Zr (lower in r²SCAN than its usual form), bcc Nb and fcc Rh.", "Our list of phases has no other structure of this formula, so none was compared."], "values": {"formation_energy_eV_per_atom": -0.568, "energy_above_hull_meV_per_atom": 35, "cohesive_energy_eV_per_atom": 6.33, "band_gap_eV": 0.0, "states_at_fermi_level_per_eV_per_atom": 0.68, "unenhanced_sommerfeld_coefficient_mJ_per_K2_per_mol_of_atoms": 1.59, "density_g_per_cm3": 10.53, "volume_Å3_per_atom": 15.57, "magnetic_order": "none", "dimensions_of_bonding": 3, "is_polar": false, "nearest_neighbours_Å": {"Nb–Rh": 2.66, "Rh–Rh": 2.69, "Zr–Rh": 2.73}, "neighbours": {"Zr": "10 Rh at 2.73 to 3.06 Å and 2 Zr at 3.20 Å", "Nb1": "10 Rh at 2.66 to 2.95 Å and 2 Nb at 3.00 Å [cuboctahedron]", "Nb2 and Nb3": "8 Rh at 2.69 to 2.90 Å and 4 Nb at 2.81 to 3.00 Å [cuboctahedron]", "Rh1 and Rh4": "4 Nb at 2.72 to 2.95 Å, 3 Zr at 2.75 to 3.06 Å and 5 Rh at 2.81 to 2.91 Å [cuboctahedron]", "Rh2": "5 Nb at 2.66 to 2.79 Å, 1 Zr at 2.73 Å and 6 Rh (2 at 2.80, 2 at 2.82 and 2 at 2.87 Å) [cuboctahedron]", "Rh3": "5 Rh (1 at 2.76, 2 at 2.81 and 2 at 2.82 Å) and 7 Nb at 2.76 to 2.90 Å [cuboctahedron]", "Rh5": "2 Nb at 2.66 Å, 8 Rh at 2.69 to 2.86 Å and 2 Zr at 2.75 Å [cuboctahedron]", "Rh6": "7 Rh at 2.69 to 2.86 Å, 4 Nb (1 at 2.70, 2 at 2.74 and 1 at 2.76 Å) and 1 Zr at 2.73 Å [cuboctahedron]"}, "shortest_distances_of_other_pairs_Å": {"Zr–Nb": 3.66}, "lowest_mixture_of_other_formulas": [{"formula": "NbRh", "space_group": "P4/mmm", "share_of_atoms": 0.4, "formation_energy_eV_per_atom": -0.452, "structure_is_from": "the Materials Project"}, {"formula": "Zr2NbRh5", "space_group": "Pbam", "share_of_atoms": 0.4, "formation_energy_eV_per_atom": -0.763, "structure_is_by_analogy": true}, {"formula": "NbRh3", "space_group": "P6_3/mmc", "share_of_atoms": 0.2, "formation_energy_eV_per_atom": -0.582, "structure_is_from": "the Materials Project"}], "energy_above_that_mixture_meV_per_atom": 35}, "structure": {"cell": {"a": 8.637, "b": 3.98, "c": 9.062, "beta": 92.06}, "sites": [["Zr", "2e", 0.059, 0.25, 0.3761], ["Nb", "2e", 0.2474, 0.25, 0.021], ["Nb", "2e", 0.4407, 0.25, 0.592], ["Nb", "2e", 0.6538, 0.25, 0.2052], ["Rh", "2e", 0.1493, 0.25, 0.7053], ["Rh", "2e", 0.361, 0.25, 0.2975], ["Rh", "2e", 0.542, 0.25, 0.8994], ["Rh", "2e", 0.7542, 0.25, 0.5063], ["Rh", "2e", 0.843, 0.25, 0.8077], ["Rh", "2e", 0.9399, 0.25, 0.0935]], "relaxed_in": "r²SCAN", "before_relaxation": {"source": "a calculated one from the Alexandria database", "space_group": "P2_1/m", "cell": {"a": 8.723, "b": 4.02, "c": 9.113, "beta": 91.99}, "sites": [["Zr", "2e", 0.0589, 0.25, 0.3772], ["Nb", "2e", 0.2474, 0.25, 0.0192], ["Nb", "2e", 0.4409, 0.25, 0.5927], ["Nb", "2e", 0.6533, 0.25, 0.2045], ["Rh", "2e", 0.1496, 0.25, 0.7057], ["Rh", "2e", 0.3612, 0.25, 0.2978], ["Rh", "2e", 0.5424, 0.25, 0.8998], ["Rh", "2e", 0.7534, 0.25, 0.5053], ["Rh", "2e", 0.8431, 0.25, 0.8067], ["Rh", "2e", 0.941, 0.25, 0.0935]]}}, "notes_on_the_results": {"notes": ["No lower state came from starting with parallel or opposed spins."]}, "run_times": {"relaxation_and_ground_state": ["The learned potential PET-MAD, first guess at the structure, which DFT may not use (20 atoms): 10 s on 4 vCPUs (AMD EPYC).", "r²SCAN single point (20 atoms, 36 k-points, spin-polarised): 72 s on 4 vCPUs (Intel Xeon).", "r²SCAN single point, 11 runs: from 8 s (20 atoms, 108 k-points, light settings) to 65 s (40 atoms, 48 k-points, spin-polarised, light settings) on 16 vCPUs, summing to 5.2 min.", "r²SCAN relaxation (20 atoms, 126 k-points, 6 steps): 35 s on 16 vCPUs (Intel Xeon).", "r²SCAN single point with band energies (20 atoms, 150 k-points, bands at 226 k-points): 54 s on 16 vCPUs (Intel Xeon).", "Together these used 1.9 vCPU-hours."]}}